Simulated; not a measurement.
{"property": "capture of carriers at a defect's level", "host": "monoclinic HfO₂", "formula": "HfO2", "space_group": "P2_1/c", "defect": "Ru on a site of Hf", "symbol": "Ru_Hf", "level": "(-3/-4)", "series": ["Capture at the levels of Ru_Hf in monoclinic HfO₂", "Capture at the (-3/-4) level of Ru_Hf in monoclinic HfO₂, alone and with a neighbouring defect", "Capture at the (-3/-4) level of defects on a site of Hf in monoclinic HfO₂", "Capture at the (-3/-4) level of Ru on a cation's site, in several hosts"], "method": "Every value is calculated by DFT, and not measured, in our plane-wave PAW DFT code. Each is under its method's name: the screened hybrid HSE06; DD-r²SCAN, which is r²SCAN with a share of 1/ε∞ = 0.22 of unscreened exact exchange; the middle-range hybrid HISS; or plain r²SCAN, whose gap is too narrow. The cell has 144 sites, on r²SCAN's lattice, with one mean-value k-point and smooth cutoffs centred on 510 eV (HSE06 and HISS) and 540 eV (DD-r²SCAN and r²SCAN). Each charge's start came from a search of many sites, shapes and spins in r²SCAN and HSE06. HSE06 relaxed those starts. To find two states that a downhill path joins, one charge's structure is then given the other charge and relaxed. Each method relaxed both states at those spins, and followed each along the line through the minima, with closed shells kept unpolarised. Lower electronic states were searched for at both minima's structures, and not at the other points. The points take a looser SCF tolerance than the default, which moved a test's energy by under 0.2 meV. Where the carrier leaves its orbital on the defect, the difference of the two curves is extended as a straight line. Levels have Kumagai and Oba's correction (Phys. Rev. B 89, 195205), and count from that method's own band edges. The ions beyond the cell are added, as a second vibration that a point charge displaces, to the relaxation energies, Huang–Rhys factors, light, barriers and cross-sections. Cross-sections follow Alkauskas, Yan and Van de Walle (Phys. Rev. B 90, 075202), on each method's anharmonic curves. All take HSE06's electron–phonon coupling with the bands within 26 meV of the edge, uncorrected for the cell's charge, and a point charge's Sommerfeld factor at HSE06's harmonic mean mass. That analysis is by our own code. There is no spin–orbit coupling, dispersion term, vibrational entropy or narrowing of the gap by vibrations.", "lab_check": {"result": "This kind missed most of the marks that were set before it was compared with measurements. Only its levels passed. The figures are HSE06's, mostly for Si, Ge and GaN, and no gate oxide or silicon nitride was checked.", "levels": "Passed in HSE06 and DD-r²SCAN, and missed in the other two. 55 of 57 were found, and missed by 0.13 eV on average (10% of the gap), and by up to 0.67. DD-r²SCAN's missed by 0.13, HISS's by 0.18 and r²SCAN's by 0.28. Differences within a host missed by 0.14 eV, which is 90% of their mean size, though those over 0.2 eV had the right sign in 93% of pairs. The only three in oxides (Ga₂O₃ and ZnO) were all about 0.4 eV too shallow (34 to 71% of their depth). HSE06's gaps of GaN and AlN are 8% too narrow, and the other hybrids' 5 to 16% too wide. Oxides' gaps may be further off.", "relaxation_energies": "Missed. 20 were too large by 0.17 eV on average (53% of the measured mean), as an offset and not a factor, and the other hybrids' were larger still. In GaN about 0.07 eV of that comes from how the measured ones are defined. Changes within a host were good to 28%, and those over 0.1 eV had the right sign in 96% of pairs. Ten phonon energies were 37% too low, largely as they leave out the ions beyond the cell.", "light": "Missed. All 16 energies were too low, by 0.45 eV on average (17%; DD-r²SCAN's missed by 12% and HISS's by 11%) and by up to 1.3 in ZnO, though changes over 0.2 eV within a host all had the right sign. Ten widths in GaN were within 11% on average, but their order was unreliable.", "cross_sections": "Missed badly. 30 of 44 got a value. The 16 that release under three times their relaxation energy were off by a median factor of 10, and by up to 10⁵. The other 14 were off by a median factor of about 6,000, and by up to 10¹⁰ or more, nearly all too low, as were all 7 at attractive centres.", "barriers": "Missed. The cross-sections' own had a value for only 11, which missed by 0.02 eV on average, or as much as their size. Of the 16 classical barriers on the curves, 8 were under 0.1 eV, and the rest were 0.12 to 2.3 eV. So a high barrier or a small cross-section here doesn't show that the real capture is slow."}, "known_error": "A random sample, of 69 levels of 25 defects, was repeated in HSE06 in a cell about twice as large, at one k-point. In gaps over 2 eV the levels moved by 0.3% of the gap on average, the relaxation energies by 1.5% of their mean and the barriers by 5% of theirs. In narrower gaps those were 1.3%, 7% and 27%, the last mostly in a few cases. Cross-sections typically moved under twofold, but at worst by over 10⁵ (in Ge). By the later, fuller set of those repeats, about one in nine distances between the minima, and one in seven Huang–Rhys factors, moved by 10% or more. Searching 26 crossings in all coordinates changed their barriers by about 20% of their mean, and lowered 5 by over 0.1 eV. In a small cell, VASP's HSE06 repeated 172 sums of the two relaxation energies to 0.3% of their mean in the wider gaps, and to 0.5% in the narrower. In one more it ended in another electronic state, and was 55% higher. A barrier that rests on an extended curve is rough. Searching 47 defects again, with three times the random moves, found a state that was over 0.1 eV lower at 5 of their 154 stable charges (3%), all in oxides.", "definitions": "Q is the mass-weighted distance along the straight line from the higher charge's minimum (x = 0) to the lower's (x = 1). A charge's relaxation energy is its energy at the other's structure above its own minimum. Its phonon energy is from the cell's curvature along Q about that minimum, and its Huang–Rhys factor counts the phonons in its relaxation. A barrier on the curves is the least classical energy at which the two states meet, with the carrier at its band's edge. Tunnelling or a crossing off the line can make a real activation energy far lower, and a repulsive centre's field adds to it. Marcus's is (released − λ)²/4λ, for the mean relaxation energy λ, where the two are within twofold. A capture is inverted if it releases more than the final charge's relaxation energy. Light's energies are vertical ones, between the level and that band's edge. They're given where they lie in the gap and both charges keep the carrier on the defect, and don't show that it glows. A width is at half height, for a Gaussian. It takes one vibration along the line for all those in the cell, and so is narrower than they would give wherever soft and stiff ones both take part. A cross-section is for direct capture by many phonons alone, into one final structure, and is the coefficient over √(3kT/m), with the density-of-states mass. It leaves out capture through excited or hydrogen-like states, other vibrations, Auger capture and light, so a real one can be far larger. The carrier is taken to be in its band, though many oxides trap holes by themselves. A host's atom between the sites, with an empty site beside it, has sometimes just swung aside by about 1 Å, with its bonds whole. A small v is a vacancy.", "notes_with_values_in_HSE06_unless_they_name_another_method": ["In this host HSE06 traps a hole with no defect, about 0.11 eV from its band's edge. So a defect binds one only by as much as its level is deeper than that.", "Some of these results are doubtful; see the notes after them."], "band_gap_eV": {"HSE06": 5.72, "DD-r²SCAN": 6.58, "HISS": 6.58, "r²SCAN": 4.59}, "level_above_valence_band_eV": {"HSE06": 4.78, "DD-r²SCAN": 5.36, "HISS": 5.67, "r²SCAN": 3.86}, "distance_between_the_minima_u½Å": {"HSE06": 9.27, "DD-r²SCAN": 9.3, "HISS": 9.31, "r²SCAN": 9.19}, "longest_move_of_an_atom_Å": {"HSE06": 0.94, "DD-r²SCAN": 0.94, "HISS": 0.95, "r²SCAN": 0.93}, "part_of_each_relaxation_energy_from_ions_beyond_the_cell_eV": 0.28, "states": [{"charge": -3, "net_spin_μB": 1, "structure_in_HSE06": "One O lies between the sites, with 3 Hf at 2.02 to 2.62 Å, 1 Ru at 2.32 Å and 2 O at 2.46 to 2.62 Å. One Ru lies 0.61 Å from a 7-fold site of Hf, with 5 O at 2.04 to 2.32 Å and 1 Hf at 2.64 Å. Those two atoms are 2.32 Å apart.", "relaxation_energy_eV": {"HSE06": 1.69, "DD-r²SCAN": 1.79, "HISS": 1.88, "r²SCAN": 1.54}, "phonon_energy_meV": {"HSE06": 24, "DD-r²SCAN": 25, "HISS": 25, "r²SCAN": 23}, "Huang_Rhys_factor": {"HSE06": 61.0, "DD-r²SCAN": 65.0, "HISS": 66.0, "r²SCAN": 57.0}}, {"charge": -4, "net_spin_μB": 0, "structure_in_HSE06": "One O lies between the sites, with 3 Hf at 2.04 to 2.37 Å and 4 O at 2.42 to 2.64 Å. One O lies between the sites, with 4 Hf at 2.11 to 2.27 Å and 5 O at 2.44 to 2.68 Å. One Ru lies 0.58 Å from a 7-fold site of Hf, with 4 O at 2.03 to 2.19 Å and 2 Hf at 2.63 to 2.64 Å. A 3-fold site of O is empty, 4.00 Å from the O, 1.75 Å from the O and 1.57 Å from the Ru. A 3-fold site of O is empty, 1.23 Å from the O, 1.24 Å from the O and 4.19 Å from the Ru. The two empty sites are 2.79 Å apart.", "relaxation_energy_eV": {"HSE06": 1.82, "DD-r²SCAN": 1.88, "HISS": 2.01, "r²SCAN": 1.59}, "phonon_energy_meV": {"HSE06": 24, "DD-r²SCAN": 25, "HISS": 25, "r²SCAN": 24}, "Huang_Rhys_factor": {"HSE06": 66.0, "DD-r²SCAN": 68.0, "HISS": 73.0, "r²SCAN": 58.0}}], "electron_capture": {"reaction": "Ru_Hf(-3) + e⁻ → Ru_Hf(-4)", "centre": "repulsive", "energy_released_eV": {"HSE06": 0.94, "DD-r²SCAN": 1.22, "HISS": 0.91, "r²SCAN": 0.72}, "Marcus's_barrier_eV": {"HSE06": 0.09, "DD-r²SCAN": 0.05, "HISS": 0.14, "r²SCAN": 0.11}, "absorbed_light_that_frees_the_carrier_eV": {"HSE06": 2.63, "DD-r²SCAN": 3.01, "HISS": 2.79, "r²SCAN": 2.26}, "no_cross_section": "No usable electron–phonon coupling was obtained."}, "hole_capture": {"reaction": "Ru_Hf(-4) + h⁺ → Ru_Hf(-3)", "centre": "attractive", "energy_released_eV": {"HSE06": 4.78, "DD-r²SCAN": 5.36, "HISS": 5.67, "r²SCAN": 3.86}, "barrier_rests_on_an_extended_curve_in": "DD-r²SCAN, HISS and r²SCAN", "barrier_on_the_curves_eV": {"HSE06": "not found, as too few points count", "DD-r²SCAN": "over 2.5", "HISS": "over 2.5"}, "Marcus's_barrier_eV": {"HSE06": 1.31, "DD-r²SCAN": 1.69, "HISS": 1.78, "r²SCAN": 0.85}, "emitted_light_eV": {"HSE06": 3.09, "DD-r²SCAN": 3.57, "HISS": 3.79, "r²SCAN": 2.32}, "no_cross_section": "No usable electron–phonon coupling was obtained."}, "agreement_between_methods": {"the_level_lies": {"in the gap's upper half": "HSE06, DD-r²SCAN, HISS and r²SCAN"}, "the_lower_barrier_on_the_curves_is": {"the electron's": "DD-r²SCAN, HISS and r²SCAN"}, "the_electron's_capture_is": {"not inverted": "HSE06, DD-r²SCAN, HISS and r²SCAN"}, "the_hole's_capture_is": {"inverted": "HSE06, DD-r²SCAN, HISS and r²SCAN"}, "range_of_λ_among_the_hybrids_as_percent_of_its_mean": 11}, "atoms_in_HSE06": {"orbital_that_takes_the_carrier": "By Löwdin's projections at x = 0.5 and one k-point, which can make like atoms differ, it has 79% on Ru1 (mostly d) and 7% on O1 (mostly p), and 1% on the half of the atoms that is furthest from the defect.", "bonds_and_near_distances_that_change_most_Å_from_-3_to_-4": ["Hf4–O1 3.378 → 2.273", "Hf5–O6 3.350 → 2.366", "O6–Hf2 2.246 → 3.221", "O1–Ru1 2.317 → 3.217", "Hf3–O1 2.617 → 2.248", "Hf2–Ru1 2.937 → 2.625"], "columns": "atom | place at x = 0, in Å from the defect's middle | move to x = 1, in Å | moments at x = 0 and 1, in μB | Bader charges likewise", "nearest_atoms": ["O1 | -0.02 -0.06 1.08 | 0.30 0.40 0.80 | 0.09 0.00 | -1.32 -1.39", "Ru1 | -0.26 -0.20 -1.22 | -0.07 0.01 -0.01 | 0.88 0.00 | 0.77 0.37", "Hf1 | 1.77 -0.75 0.37 | -0.10 0.12 0.07 | -0.02 0.00 | 2.62 2.57", "Hf2 | -0.90 1.75 0.88 | 0.04 -0.16 -0.26 | -0.01 0.00 | 2.67 2.51", "O2 | 1.38 -1.37 -1.55 | -0.07 0.01 0.09 | 0.00 0.00 | -1.27 -1.27", "O3 | 0.69 1.19 -2.47 | -0.01 0.00 0.02 | 0.01 0.00 | -1.29 -1.29", "O4 | -2.10 0.79 -0.70 | -0.10 -0.04 -0.11 | 0.00 0.00 | -1.36 -1.35", "O5 | -1.54 -1.97 -0.55 | 0.03 0.05 0.00 | 0.01 0.00 | -1.36 -1.35", "O6 | -0.31 1.42 3.02 | -0.20 0.17 0.80 | 0.01 0.00 | -1.35 -1.34", "Hf3 | -1.25 -0.35 3.38 | 0.06 0.03 0.07 | 0.01 0.00 | 2.76 2.75", "O7 | 0.94 -2.50 1.04 | -0.09 0.15 0.10 | 0.00 0.00 | -1.36 -1.37", "O8 | -2.52 0.67 1.87 | 0.14 0.03 -0.06 | 0.00 0.00 | -1.41 -1.42", "O9 | 0.88 2.76 1.08 | -0.08 -0.01 0.00 | 0.00 0.00 | -1.38 -1.39", "Hf4 | 1.56 2.20 3.04 | -0.25 -0.17 -0.03 | 0.00 0.00 | 2.75 2.75", "O10 | -0.60 0.19 5.38 | -0.10 -0.24 0.22 | 0.00 0.00 | -1.36 -1.35", "Hf5 | -1.74 1.75 6.03 | 0.12 -0.02 -0.13 | 0.00 0.00 | 2.76 2.76"]}, "curves_in_HSE06": {"columns": "x | Q in u½Å | the cell's energy in eV above its own minimum, of Ru_Hf(-3) | of Ru_Hf(-4). Brackets mark a point that the curve leaves out, as one charge's electrons are changing their state there or before it, and a dash one that wasn't obtained.", "points": ["-0.52 | -4.86 | 2.642 | –", "-0.41 | -3.77 | 1.434 | (3.446)", "-0.28 | -2.64 | 0.633 | (2.641)", "-0.17 | -1.57 | 0.203 | 2.099", "0.00 | 0.00 | 0.000 | 1.532", "0.12 | 1.16 | 0.082 | 1.240", "0.25 | 2.32 | 0.284 | 1.016", "0.38 | 3.48 | 0.544 | 0.825", "0.50 | 4.64 | 0.813 | 0.638", "0.62 | 5.79 | 1.053 | 0.440", "0.75 | 6.95 | (1.236) | 0.240", "0.88 | 8.11 | (1.284) | 0.073", "1.00 | 9.27 | (1.401) | 0.000", "1.18 | 10.96 | (1.916) | 0.249", "1.27 | 11.80 | (2.435) | 0.641", "1.38 | 12.77 | (3.400) | 1.458", "1.47 | 13.64 | (4.746) | 2.672"]}, "host_crystal": {"primitive_cell_Å": ["5.1136 0.0000 -0.0068", "0.0000 5.1816 0.0000", "-0.8647 0.0000 5.2237"], "supercell_matrix": [[-1, 2, -1], [1, 2, 1], [2, -1, -1]], "nearest_image_Å": 12.4, "means_over_directions_in_r²SCAN": {"optical_permittivity": 4.55, "static_permittivity": 17.6, "mean_longitudinal_optical_phonon_meV": 83}, "masses_of_one_band_and_valley_in_HSE06": {"electron": {"density_of_states": 1.6, "harmonic_mean": 1.3}, "hole": {"density_of_states": 3.1, "harmonic_mean": 2.7}}}, "notes_on_the_results": {"notes_with_values_in_HSE06_unless_they_name_another_method": ["This Ru_Hf(-3) lies 0.04 eV above the lowest that was found at that charge. The level between the two charges' lowest states is at 4.82 eV from the valence band's edge.", "Ru_Hf(-3) is never the lowest charge (a negative U), by at least 0.25 eV: -2 and -4 are equal at 5.06 eV from the valence band's edge.", "At the other charge's structure Ru_Hf(-4) has a lower electronic state than the one whose values are given: by 0.10 eV in HSE06 (net spin 0 μB), 0.15 eV in DD-r²SCAN (net spin 0 μB) and 0.32 eV in HISS (net spin 0 μB).", "In HSE06, DD-r²SCAN, HISS and r²SCAN the carrier changes its orbital on the defect between the minima. The curves keep to one orbital, so barriers beyond that change are less sure.", "In HSE06, DD-r²SCAN, HISS and r²SCAN an atom moves by over 0.6 Å, so one straight vibration describes the change only roughly."]}, "run_times": ["HSE06 relaxation and search for lower electronic states in our DFT code, 3 runs (144 atoms): 34 to 76 s each on one H200.", "HSE06 in our DFT code: both charges' relaxations, the points of both curves, and the searches for lower electronic states (144 atoms): 387 s on one H200.", "HSE06 relaxation of the perfect supercell, and band edges in the primitive cell, in our DFT code (144 atoms): 19 s on one H200.", "HSE06 electron–phonon couplings with the band edges in our DFT code (144 atoms): 69 s on one H200.", "DD-r²SCAN in our DFT code: both charges' relaxations, the points of both curves, and the searches for lower electronic states (144 atoms): 446 s on one H200.", "DD-r²SCAN relaxation of the perfect supercell, and band edges in the primitive cell, in our DFT code (144 atoms): 17 s on one H200.", "HISS in our DFT code: both charges' relaxations, the points of both curves, and the searches for lower electronic states (144 atoms): 446 s on one H200.", "HISS relaxation of the perfect supercell, and band edges in the primitive cell, in our DFT code (144 atoms): 49 s on one H200.", "r²SCAN in our DFT code: both charges' relaxations, the points of both curves, and the searches for lower electronic states (144 atoms): 1,735 s on 32 vCPUs (AMD EPYC).", "r²SCAN relaxation of the perfect supercell, and band edges in the primitive cell, in our DFT code (144 atoms): 20 s on 32 vCPUs (AMD EPYC)."]}